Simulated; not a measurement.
{"formula": "MgHf2Zr2", "space_group": "C2/c", "property": "electric field gradients and quadrupole couplings", "method": {"name": "r²SCAN", "program": "dft", "known_error": "In our tests on 74 crystals, 83 quadrupole couplings of various elements lay typically 10% from the measured ones, and within 25% four times in five, though small ones can be far off."}, "notes": ["The gradients are for atoms at rest. Vzz is the tensor's principal value of largest size. A coupling is the size of eQVzz/h, for the isotope's tabulated quadrupole moment Q (Stone, IAEA, INDC(NDS)-0833, 2021).", "Spin–orbit coupling is left out, which can move the gradients at and beside Hf. In our tests it moved some heavy elements' by next to nothing, and Bi's in Bi₂Se₃ by over half."], "caution": "Some of these results are doubtful; see the notes after them.", "values": {"sites": {"Mg": {"Vzz_1e21_V_per_m2": 1.25, "asymmetry": 0.19, "Vzz_axis": "at 19° to its shortest bond (to Mg)", "isotope": "25Mg", "quadrupole_coupling_size_MHz": 6.04, "highest_NQR_line_MHz": 1.8}, "Hf": {"Vzz_1e21_V_per_m2": -9.92, "asymmetry": 0.99, "isotope": "177Hf", "quadrupole_coupling_size_MHz": 808, "highest_NQR_line_MHz": 155}, "Zr": {"Vzz_1e21_V_per_m2": 3.32, "asymmetry": 0.94, "isotope": "91Zr", "quadrupole_coupling_size_MHz": 14.1, "highest_NQR_line_MHz": 3.78}}}, "structure": {"cell": {"a": 14.106, "b": 5.601, "c": 5.901, "beta": 104.95}, "sites": [["Mg", "4e", 0, 0.0828, 0.25], ["Hf", "8f", 0.1, 0.4195, 0.9526], ["Zr", "8f", 0.1974, 0.0959, 0.6598]], "relaxed_in": "r²SCAN", "starting_structure": "a calculated one from the Alexandria database"}, "ground_state": {"method": "r²SCAN", "program": "dft", "energy_above_hull_meV_per_atom": 83, "magnetic_order": "none"}, "notes_on_the_results": {"notes": ["At Hf and Zr, a coarser mesh of k-points may change the gradient by up to a quarter, or by 0.04 × 10²¹ V/m² where it is small.", "Where the asymmetry is near 1, Vzz's sign and axis say little."]}, "run_times": {"this_property": ["r²SCAN single point with electric field gradients, 2 runs (10 atoms): 34 s (880 k-points) and 56 s (1,890 k-points) on 16 vCPUs (Intel Xeon)."]}}